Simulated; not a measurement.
{"formula": "ZrSnS2", "space_group": "P6_3/mmc", "property": "Mössbauer parameters", "of": {"nucleus": "119Sn"}, "method": {"name": "r²SCAN", "program": "dft", "known_error": "In our tests its isomer shifts missed 27 measured ones by 0.12 mm/s on average, and its splittings were typically a quarter off, and too large for tin(II)."}, "notes": ["The parameters are for atoms at rest. Velocities are for the γ ray of 23.87 keV. The splitting has the sign of eQVzz, for the excited level's tabulated quadrupole moment Q of −132 mb (Stone, IAEA, INDC(NDS)-0833, 2021).", "The hyperfine field rests on the calculated magnetic order, leaves out its orbital and dipolar parts, and isn't given as a value. At Sb in Pd₂MnSb it was 15% too large (Phys. Rev. C 13, OSTI 7362589).", "The isomer shift is against CaSnO₃ or SnO₂, from the density at the nucleus by a straight line that is fitted to the measured shifts of 27 sites. How well it ranks similar crystals hasn't been tested.", "Spin–orbit coupling is left out, which can move the gradients at and beside Sn. In our tests it moved some heavy elements' by next to nothing, and Bi's in Bi₂Se₃ by over half.", "The gradients are those of the magnetic state, whose order, uneven filling of the orbitals or slight distortion can give a site a gradient or an asymmetry that the structure's symmetry forbids.", "The remaining notes are on the crystal's structure and ground state.", "r²SCAN can give a metal moments that are too large, or that the real one lacks, and can choose the wrong order."], "caution": "The crystal's structure or ground state is in some doubt; see the notes after the results.", "structure": {"cell": {"a": 3.529, "c": 17.553}, "sites": [["Zr", "2c", "1/3", "2/3", 0.25], ["Sn", "2a", 0, 0, 0], ["S", "4e", 0, 0, 0.1597]], "relaxed_in": "r²SCAN", "starting_structure": "a calculated one from the Alexandria database"}, "values": {"sites": {"Sn": {"isomer_shift_mm_per_s": 3.17, "quadrupole_splitting_mm_per_s": -1.04, "Vzz_1e21_V_per_m2": 12.6, "asymmetry": 0, "Vzz_axis": "along c (towards a neighbouring S)", "contact_hyperfine_field_T": null}}}, "ground_state": {"method": "r²SCAN", "program": "dft", "energy_above_hull_meV_per_atom": 132, "magnetic_order": "ferromagnetic", "kind_of_order_is_decided_in_this_method": false}, "notes_on_the_results": {"notes": ["At Sn the calculation gives a contact hyperfine field of −6.8 T, counted as positive along the crystal's net spin moment.", "By Löwdin's projections, Sn's valence shell holds 1.76 s and 2.02 p electrons, of which the p orbital along the axis of Vzz holds 0.53 electrons, and the two across it 0.74 each on average. These counts move charge from anions to cations, so they compare only between sites with like neighbours, and to about 0.03 electron. In our tests such counts followed large changes of a gradient, but not always those of about 10%. In a few test crystals an s electron was worth about +3.6 mm/s of shift, and a p electron −0.4.", "The remaining notes are on the crystal's structure and ground state.", "The magnetic order is undecided, since the lowest states are too close to rank with confidence."]}, "run_times": {"this_property": ["r²SCAN single point with electric field gradients, 2 runs (8 atoms, spin-polarised): 12 s (1,296 k-points) and 42 s (2,645 k-points) on 16 vCPUs.", "r²SCAN single point (8 atoms, 784 k-points, spin-polarised): 78 s on 4 vCPUs (Intel Xeon).", "Together these used 20 vCPU-minutes."]}}